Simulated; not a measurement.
{"formula": "SrYSe2F", "space_group": "P4/nmm", "property": "band gap under pressure", "method": {"name": "r²SCAN, from cells of slightly less and more volume with the shape and atoms relaxed, at 0 K", "program": "dft", "known_error": "In our tests of r²SCAN on nine mostly stiff crystals without moments, the gap's dE/d ln V was on average 1.0 eV from the measured one and its dE/dP 7 meV per GPa, though a soft crystal's error per GPa can be many times that."}, "caution": "The crystal's structure or ground state is in some doubt; see the notes after the results.", "structure": {"origin_choice": 2, "cell": {"a": 4.103, "c": 14.429}, "sites": [["Sr", "2c", 0.25, 0.25, 0.0973], ["Y", "2c", 0.25, 0.25, 0.6223], ["Se", "2c", 0.25, 0.25, 0.4094], ["Se", "2c", 0.25, 0.25, 0.8025], ["F", "2a", 0.75, 0.25, 0]], "relaxed_in": "r²SCAN", "starting_structure": "a calculated one from the Alexandria database"}, "values": {"gap_slope_with_pressure_meV_per_GPa": -48.6, "gap_slope_with_log_volume_eV": 2.81, "least_direct_gap_slope_with_log_volume_eV": 3.31, "hydrostatic_bulk_modulus_GPa": 57.9}, "ground_state": {"method": "r²SCAN", "program": "dft", "energy_above_hull_meV_per_atom": 93, "band_gap_eV": 0.38, "magnetic_order": "none"}, "notes_on_the_results": {"notes": ["With 1% less and more volume (steps of 0.01 in ln V), and the shape and atoms relaxed, the pressure changes by +0.59 and −0.57 GPa, which is a bulk modulus of 57.9 GPa. Each 1% of volume changes a by 0.29% and c by 0.41%.", "The r²SCAN gap changes by −28 meV when squeezed and by +28 meV when stretched, so dE/d ln V is 2.81 eV and dE/dP is −48.6 meV per GPa.", "The least direct gap changes by −33 meV when squeezed and by +33 meV when stretched, so its dE/d ln V is 3.31 eV and its dE/dP is −57.2 meV per GPa.", "The remaining notes are on the crystal's structure and ground state.", "In r²SCAN, a gap as narrow as this crystal's is often half the real one, or less."]}, "run_times": {"this_property": ["r²SCAN relaxation in a fixed cell, 5 runs (10 atoms, 243 k-points): from 8 s (1 step) to 14 s (5 steps) on 16 vCPUs (AMD EPYC), summing to 56 s.", "r²SCAN single point with band energies, 3 runs (10 atoms, 128 k-points, bands at 30 k-points): 19 to 21 s each on 4 vCPUs (AMD EPYC), summing to 59 s.", "Together these used 19 vCPU-minutes."]}}